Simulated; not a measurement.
{"formula": "Li2S2O7", "space_group": "Pnma", "property": "relaxed structure and formation energy", "method": {"name": "r²SCAN", "program": "dft", "known_error": "On oxides and halides in our tests, it missed measured formation enthalpies by 0.07 eV per atom and volumes by 1% on average. Its competing phases and elements may have used any of our builds. Put on one zero, their energies agreed within 0.13 meV per atom in nine of ten, but about one magnetic run in fifty ended in another state."}, "notes": ["A learned potential took the relaxation's first steps, and DFT finished it. No distortion of lower symmetry was looked for, except any that an order of spins or orbitals brings, so the crystal may be unstable against one.", "The hull is built from a list of measured and predicted phases of these elements, in the same method. Most of those were relaxed by a learned potential and then loosely by DFT, which in a few left the potential's cell as it was.", "A label such as S1 counts that element's sites, in the structure's order.", "The formation energy is relative to bcc Li, orthorhombic S₈ and O₂ molecules.", "The gap in r²SCAN is typically 20 to 30% too narrow, by our tests."], "structure": {"cell": {"a": 13.15, "b": 8.218, "c": 4.865}, "sites": [["Li", "8d", 0.1038, 0.0689, 0.1001], ["S", "4c", 0.2836, 0.25, 0.7777], ["S", "4c", 0.4964, 0.25, 0.8862], ["O", "4c", 0.0553, 0.25, 0.3618], ["O", "4c", 0.1993, 0.25, 0.969], ["O", "4c", 0.3815, 0.25, 0.9997], ["O", "8d", 0.0081, 0.102, 0.7746], ["O", "8d", 0.206, 0.6018, 0.1226]], "relaxed_in": "r²SCAN", "before_relaxation": {"source": "a calculated one from the Materials Project", "space_group": "Pnma", "cell": {"a": 13.357, "b": 8.37, "c": 4.932}, "sites": [["Li", "8d", 0.1038, 0.0685, 0.101], ["S", "4c", 0.2838, 0.25, 0.778], ["S", "4c", 0.496, 0.25, 0.8855], ["O", "4c", 0.0542, 0.25, 0.3636], ["O", "4c", 0.2008, 0.25, 0.9703], ["O", "4c", 0.3819, 0.25, 0.9996], ["O", "8d", 0.0078, 0.1037, 0.7742], ["O", "8d", 0.2061, 0.6034, 0.1245]]}}, "values": {"formation_energy_eV_per_atom": -1.769, "energy_above_hull_meV_per_atom": 0, "cohesive_energy_eV_per_atom": 4.4, "band_gap_eV": 6.57, "gap_is_direct": true, "least_direct_gap_eV": 6.57, "density_g_per_cm3": 2.4, "volume_Å3_per_atom": 11.95, "magnetic_order": "none", "dimensions_of_bonding": 3, "is_polar": false, "nearest_neighbours_Å": {"S–O": 1.44, "Li–O": 1.95}, "neighbours": {"Li": "5 O at 1.95 to 2.12 Å [distorted LiO₅ trigonal bipyramid]", "S1": "4 O (2 at 1.44, 1 at 1.45 and 1 at 1.68 Å)", "S2": "4 O (3 at 1.45 and 1 at 1.61 Å)", "O1, O2 and O4": "1 S at 1.45 Å and 2 Li at 2.04 to 2.12 Å", "O3": "2 S at 1.61 and 1.68 Å (120° apart)", "O5": "1 S at 1.44 Å and 1 Li at 1.95 Å"}, "shortest_distances_of_other_pairs_Å": {"Li–Li": 2.98}, "lowest_mixture_of_other_formulas": [{"formula": "Li2S5O16", "space_group": "C2/c", "share_of_atoms": 0.523, "formation_energy_eV_per_atom": -1.435, "structure_is_from": "OQMD"}, {"formula": "Li2SO4", "space_group": "P2_1/c", "share_of_atoms": 0.477, "formation_energy_eV_per_atom": -2.043, "structure_is_from": "the Materials Project"}], "energy_above_that_mixture_meV_per_atom": -44}, "notes_on_the_results": {"notes": ["Through its 5 O, Li shares edges with 2 Li, and corners with 5 S. Through its 4 O, S1 shares corners with 4 Li and 1 S (S–O–S 120°). Through its 4 O, S2 shares corners with 6 Li and 1 S (S–O–S 120°).", "Learned potentials relaxed some other structures of this formula and put them higher, and DFT didn't calculate them, so one may still be lower. The nearest are in space groups P-1 and C2/c, and are estimated to lie about 30 and 75 meV per atom higher.", "The relaxed crystal is itself among the listed phases, one from the Materials Project, and the Materials Project or the COD lists a sample in its space group.", "No moments survive from a start with parallel spins.", "The band gap is direct, at Γ."]}, "run_times": {"relaxation_and_ground_state": ["The learned potential PET-MAD, first guess at the structure, which DFT may not use (44 atoms): 14 s on 4 vCPUs (Intel Xeon).", "r²SCAN single point, 2 runs (44 atoms): 14 s (24 k-points, spin-polarised) and 15 s (72 k-points) on 16 vCPUs (AMD EPYC).", "r²SCAN relaxation (44 atoms, 24 k-points, 8 steps): 16 s on 16 vCPUs (AMD EPYC).", "r²SCAN single point with band energies, 2 runs (44 atoms, 24 k-points): 9 s (bands at 10 k-points) and 20 s (bands at 55 k-points) on 16 vCPUs (AMD EPYC).", "Together these used 21 vCPU-minutes."]}}